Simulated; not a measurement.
{"subject": "A step of wet etching: the Ge–Si bond of GeH–Si at a corner of a ten-atom cage cut from silicon and capped with H, as on a (111) face, with Si elsewhere, attacked in water by F⁻, with 3 further water molecules", "context": "The cluster is a free molecule that stands for one site of SiGe, with no lattice to hold it. The etchant is met in ammonium fluoride and buffered HF. Clusters and etchants are crossed systematically, so this needn't be a workable etch, and one step's rate isn't a film's etch rate.", "cluster_smiles": "[SiH2]1[SiH]2[SiH2][SiH]3[SiH2][SiH]1[SiH2][GeH:1]([SiH2]2)[SiH2:2]3", "etchant_smiles": "[F-:3]", "numbered_atoms": "1 is the centre, 2 leaves it, and 3 or an atom like it attacks. Protons on N, O, S and halogens are free to move, so the names are of the starting forms.", "total_charge": -1, "method": {"search": "A learned potential (OrbMol-v2), with a correction for the solvent that we fitted to DFT, searched at random for the complexes, intermediates and saddles, with protons passing directly or by way of the other molecules. It kept only paths on which the named etchant breaks the named bond, though a water may bind the centre too, and which leave the cluster's other bonds whole. So an attack by another of the molecules, on another bond or on a capping group may be faster. Most of that search ran on a quicker network that we taught to copy the potential, which then refined the lowest. All structures are closed shells, so no path by way of radicals, or of the solid's own electrons and holes, was searched.", "structures_and_vibrations": "B3LYP-D4 in PySCF, in a C-PCM continuum of water with SMD's radii (but at least 2 Å for metals), then converged the lowest candidates, followed each saddle downhill to both its ends by relaxations in short steps, and gave the vibrations, by differences of its forces. Its basis is def2-SVP on H to F, and def2-TZVP on heavier atoms without the main groups' f functions, with diffuse functions on N, chalcogens and halogens. Every structure, vibration and energy here is from DFT or beyond. ", "energies": "Final energies are single points by PySCF, in the def2-TZVPD basis with density fitting, in SMD's continuum of water at 25 °C, with SMD18's radii for Br and I and at least 2 Å for each metal. Elements past Kr have def2's scalar-relativistic core potentials, and there is no other relativity, no spin–orbit coupling and no counterpoise correction. The second continuum is C-PCM, with 1.2 times the van der Waals radii (1.32 Å for H, and at least 2.4 Å for metals) and no surface tensions. The values in a vacuum are on the same structures. There most ions with two or more negative charges don't bind their last electrons, which only the basis holds in.", "charges_and_bond_orders": "Charges, Wiberg's bond orders (both in intrinsic atomic orbitals) and frontier levels are ωB97M-V's in SMD. Atoms are numbered by their lines in that point's own structure, and angles are in degrees.", "free_energies": "A free energy adds to each method's energy the zero-point and thermal terms of a rigid rotor and harmonic oscillator, with Grimme's free-rotor entropy for soft modes, at 1 mol/L. Each state is the lowest arrangement that was found for it, with no symmetry number or entropy of conformers, so values are for one bond. Changes of conformer and of hydrogen bonds, the moves of protons away from an intermediate's centre or within the reactants' and products' complexes, and a metal's uptake of water are all taken to be fast.", "barriers_and_rates": "The barrier is the largest rise in free energy along the path, from the separate reactants, their complex, or any intermediate that is reached before that rise's top. B3LYP-D4, with estimated thermal terms, judges which minima off the path are so reached. But where such a minimum seemed deep enough to raise the barrier, and its way in lay within about 30 kJ/mol of that top, ωB97M-V at 25 °C settles it for all methods. Every method's barrier is along the path that is lowest by ωB97M-V, which needn't be its own lowest. Rates are Eyring's, with no tunnelling or recrossing. The continuum is that of pure water at 25 °C at every temperature, which is a rough stand-in for a hot or concentrated bath, and its own entropy is counted in the energy. Bringing molecules together costs a gas's entropy here, so a barrier from the separate reactants probably grows too fast with temperature, by roughly 15 kJ/mol in 100 K, and these rates give no reliable activation energy."}, "known_errors": "These calculations missed their check against measurements, in every method. On 31 measured rates of molecules in water, ωB97M-V's barriers are 13 kJ/mol (17%) off on average, which is over a hundredfold in rate. It orders 49 of 53 clearly different pairs of molecules' rates rightly, but its differences are about as far off as the measured ones are large. Against 19 etch rates of Si, Ge and their compounds, each taken as one site's barrier, it's 27 kJ/mol (30%) off, and orders only 16 of 21 clear pairs rightly, so it doesn't predict selectivities. Its 22 activation energies are 30 kJ/mol (51%) too low on average. No molecule tested an oxidation, fluoride's attack on Si, or any bond of Si or Ge but Si–O, and nothing tested HfO₂, ZrO₂, a low-k film or any III–V compound but AlN. For bonds of Ge, ωB97M-V rightly makes SiGe slower than Si in TMAH, but with a barrier 40 kJ/mol (46%) too high. That of Ge in H₂O₂ is 57 (83%) too high, which wrongly makes it slower than Si there, though it really etches far faster. In our own tests, three new searches in place of the one, with an earlier and less thorough way of following them up, moved 102 barriers by 4 kJ/mol (6%) on average, 13 of them by over 10, and by at most 26. Converging and vibrating the structures again in a triple-zeta basis on every atom moved 21 smaller cases' barriers by 1.2 kJ/mol (1.4%) on average, and by at most 4. The forces leave out the grid's response. Adding it, on a finer grid, moved 34 structures' free energies by 0.3 kJ/mol on average (0.4% of a typical barrier), and by at most 3.", "separate_reactants": {"about": "The zero of every level is the cluster alone at 1 mol/L, and the etchant together with its waters at 1 mol/L, each in the continuum.", "cluster": {"centre": "Ge8", "centre's_charge": -0.1, "centre's_neighbours": [{"atoms": "Ge8–Si10", "group": "SiH₂(Si), which leaves", "length_ang": 2.395, "bond_order": 0.99, "charge": 0.28}, {"atoms": "Ge8–Si7", "group": "SiH₂(Si)", "length_ang": 2.395, "bond_order": 0.99, "charge": 0.28, "angle_from_the_leaving_atom": 109}, {"atoms": "Ge8–Si9", "group": "SiH₂(Si)", "length_ang": 2.395, "bond_order": 0.99, "charge": 0.28, "angle_from_the_leaving_atom": 109}, {"atoms": "Ge8–H22", "group": "H", "length_ang": 1.548, "bond_order": 0.96, "charge": -0.04, "angle_from_the_leaving_atom": 110}], "highest_filled_eV": -9.39, "lowest_empty_eV": 0.417}, "etchant_with_its_waters": {"molecules": "F⁻ + 3 H₂O", "highest_filled_eV": -11.043, "imaginary_modes_counted_as_real_per_cm": ["44i"]}}, "mechanism": "direct: no adduct of the new group was found to lie on the path", "lowest_path_found": [{"point": "the reactants' complex", "molecules": "GeSi₉H₁₆ + F⁻ + 3 H₂O", "free_energy_at_25_C_kJ_per_mol": {"ωB97M-V": 31.9, "PBE0-D3(BJ)": 32.4, "r²SCAN-D4": 31.4, "LC-ωPBE-D3(BJ)": 32.2, "ωB97M-V in C-PCM": 43.6}, "energy_without_thermal_terms_by_ωB97M-V_kJ_per_mol": -28.9, "centre": "Ge8", "centre's_charge": -0.1, "centre's_neighbours": [{"atoms": "Ge8–Si10", "group": "SiH₂(Si), which leaves", "length_ang": 2.395, "bond_order": 0.99, "charge": 0.27}, {"atoms": "Ge8–Si7", "group": "SiH₂(Si)", "length_ang": 2.398, "bond_order": 0.98, "charge": 0.28, "angle_from_the_leaving_atom": 108}, {"atoms": "Ge8–Si9", "group": "SiH₂(Si)", "length_ang": 2.395, "bond_order": 0.99, "charge": 0.27, "angle_from_the_leaving_atom": 111}, {"atoms": "Ge8–H26", "group": "H", "length_ang": 1.548, "bond_order": 0.96, "charge": -0.04, "angle_from_the_leaving_atom": 111}], "imaginary_modes_counted_as_real_per_cm": ["44i"]}, {"point": "saddle 1", "what": "Between the two ends of its descents, Ge8–F11 forms, Ge8–O14 forms and Ge8–Si10 breaks.", "unstable_mode_per_cm": "58i", "that_mode_mostly_changes": ["Ge8–O14", "Ge8–Si10"], "free_energy_at_25_C_kJ_per_mol": {"ωB97M-V": 163.3, "PBE0-D3(BJ)": 176.5, "r²SCAN-D4": 171.1, "LC-ωPBE-D3(BJ)": 189.9, "ωB97M-V in C-PCM": 166.3}, "energy_without_thermal_terms_by_ωB97M-V_kJ_per_mol": 106.9, "centre": "Ge8", "centre's_charge": 0.53, "centre's_neighbours": [{"atoms": "Ge8–Si10", "group": "SiH₂(Si), which leaves", "length_ang": 4.222, "bond_order": 0, "charge": -0.34}, {"atoms": "Ge8–Si7", "group": "SiH₂(Si)", "length_ang": 2.397, "bond_order": 0.97, "charge": 0.27, "angle_from_the_leaving_atom": 68}, {"atoms": "Ge8–Si9", "group": "SiH₂(Si)", "length_ang": 2.398, "bond_order": 0.97, "charge": 0.26, "angle_from_the_leaving_atom": 68}, {"atoms": "Ge8–F11", "group": "F", "length_ang": 1.868, "bond_order": 0.52, "charge": -0.59, "hydrogen_bonds_accepted": 1, "angle_from_the_leaving_atom": 146}, {"atoms": "Ge8–O14", "group": "OH₂", "length_ang": 3.244, "bond_order": 0.03, "charge": -0.77, "hydrogen_bonds_accepted": 1, "angle_from_the_leaving_atom": 51}, {"atoms": "Ge8–H26", "group": "H", "length_ang": 1.543, "bond_order": 0.94, "charge": -0.07, "angle_from_the_leaving_atom": 114}]}, {"point": "intermediate 1", "what": "an intermediate with the bond broken and a new group on the centre", "molecules": "GeSi₉H₁₈OF⁻ + 2 H₂O", "free_energy_at_25_C_kJ_per_mol": {"ωB97M-V": 153.1, "PBE0-D3(BJ)": 168.4, "r²SCAN-D4": 158.2, "LC-ωPBE-D3(BJ)": 180.9, "ωB97M-V in C-PCM": 154.4}, "energy_without_thermal_terms_by_ωB97M-V_kJ_per_mol": 94.6, "centre": "Ge8", "centre's_charge": 0.51, "centre's_neighbours": [{"atoms": "Ge8–Si10", "group": "SiH₂(Si), which leaves", "length_ang": 4.421, "bond_order": 0, "charge": -0.31}, {"atoms": "Ge8–Si7", "group": "SiH₂(Si)", "length_ang": 2.392, "bond_order": 0.97, "charge": 0.27, "angle_from_the_leaving_atom": 71}, {"atoms": "Ge8–Si9", "group": "SiH₂(Si)", "length_ang": 2.393, "bond_order": 0.97, "charge": 0.27, "angle_from_the_leaving_atom": 71}, {"atoms": "Ge8–F11", "group": "F", "length_ang": 1.992, "bond_order": 0.37, "charge": -0.61, "hydrogen_bonds_accepted": 2, "angle_from_the_leaving_atom": 139}, {"atoms": "Ge8–O14", "group": "OH₂", "length_ang": 2.277, "bond_order": 0.27, "charge": -0.73, "hydrogen_bonds_accepted": 0, "angle_from_the_leaving_atom": 45}, {"atoms": "Ge8–H26", "group": "H", "length_ang": 1.538, "bond_order": 0.94, "charge": -0.07, "angle_from_the_leaving_atom": 129}]}, {"point": "saddle 2", "what": "Between the two ends of its descents, H36 moves from O14 to Si10.", "unstable_mode_per_cm": "972i", "that_mode_mostly_changes": ["O14–H36", "Si10–H36"], "free_energy_at_25_C_kJ_per_mol": {"ωB97M-V": 169.2, "PBE0-D3(BJ)": 177.6, "r²SCAN-D4": 160.6, "LC-ωPBE-D3(BJ)": 188.5, "ωB97M-V in C-PCM": 166.8}, "energy_without_thermal_terms_by_ωB97M-V_kJ_per_mol": 119.6, "centre": "Ge8", "centre's_charge": 0.52, "centre's_neighbours": [{"atoms": "Ge8–Si10", "group": "SiH₂(Si), which leaves", "length_ang": 4.335, "bond_order": 0, "charge": -0.09}, {"atoms": "Ge8–Si7", "group": "SiH₂(Si)", "length_ang": 2.389, "bond_order": 0.97, "charge": 0.26, "angle_from_the_leaving_atom": 72}, {"atoms": "Ge8–Si9", "group": "SiH₂(Si)", "length_ang": 2.389, "bond_order": 0.97, "charge": 0.27, "angle_from_the_leaving_atom": 75}, {"atoms": "Ge8–F11", "group": "F", "length_ang": 2.024, "bond_order": 0.34, "charge": -0.66, "hydrogen_bonds_accepted": 1, "angle_from_the_leaving_atom": 140}, {"atoms": "Ge8–O14", "group": "OH₂", "length_ang": 2.142, "bond_order": 0.36, "charge": -0.75, "hydrogen_bonds_accepted": 1, "angle_from_the_leaving_atom": 42}, {"atoms": "Ge8–H26", "group": "H", "length_ang": 1.54, "bond_order": 0.94, "charge": -0.08, "angle_from_the_leaving_atom": 130}], "other_changing_bonds": [{"atoms": "Si10–H36", "length_ang": 1.846, "bond_order": 0.54}, {"atoms": "O14–H36", "length_ang": 1.245, "bond_order": 0.39}]}, {"point": "the products' complex", "molecules": "GeSi₉H₁₈OF⁻ + 2 H₂O", "free_energy_at_25_C_kJ_per_mol": {"ωB97M-V": 67.4, "PBE0-D3(BJ)": 94.9, "r²SCAN-D4": 75.7, "LC-ωPBE-D3(BJ)": 86.1, "ωB97M-V in C-PCM": 69.8}, "energy_without_thermal_terms_by_ωB97M-V_kJ_per_mol": 15.1, "centre": "Ge8", "centre's_charge": 0.54, "centre's_neighbours": [{"atoms": "Ge8–Si10", "group": "SiH₃(Si), which leaves", "length_ang": 4.639, "bond_order": 0, "charge": 0.41}, {"atoms": "Ge8–Si7", "group": "SiH₂(Si)", "length_ang": 2.389, "bond_order": 0.96, "charge": 0.25}, {"atoms": "Ge8–Si9", "group": "SiH₂(Si)", "length_ang": 2.388, "bond_order": 0.96, "charge": 0.25}, {"atoms": "Ge8–F11", "group": "F", "length_ang": 2.257, "bond_order": 0.2, "charge": -0.7, "hydrogen_bonds_accepted": 1}, {"atoms": "Ge8–O14", "group": "OH", "length_ang": 1.939, "bond_order": 0.56, "charge": -0.88, "hydrogen_bonds_accepted": 1}, {"atoms": "Ge8–H26", "group": "H", "length_ang": 1.541, "bond_order": 0.94, "charge": -0.09}]}], "barrier": {"at_25_C_kJ_per_mol": {"ωB97M-V": 169.2, "PBE0-D3(BJ)": 177.6, "r²SCAN-D4": 171.1, "LC-ωPBE-D3(BJ)": 189.9, "ωB97M-V in C-PCM": 166.8}, "range_over_the_methods_kJ_per_mol": 23.1, "that_range_as_percent_of_ωB97M-V's_barrier": 14, "by_ωB97M-V_it_runs": "from the separate reactants to saddle 2", "its_parts_by_ωB97M-V_kJ_per_mol": {"energy_in_a_vacuum": 25.9, "the_continuum": 93.7, "zero_point_energy": -7.9, "thermal_enthalpy": 0.2, "minus_T_times_entropy": 57.3}, "the_same_rise_by_the_structures'_B3LYP-D4_kJ_per_mol": 179.0}, "rates": [{"celsius": 25, "barrier_by_ωB97M-V_kJ_per_mol": 169.2, "log10_of_the_rate_per_second_with_1_mol_per_L_of_etchant": {"ωB97M-V": -16.8, "PBE0-D3(BJ)": -18.3, "r²SCAN-D4": -17.2, "LC-ωPBE-D3(BJ)": -20.5, "ωB97M-V in C-PCM": -16.4}, "log10_of_the_dilute_rate_constant_from_the_separate_reactants_by_ωB97M-V_L_per_mol_s": -16.8}, {"celsius": 80, "barrier_by_ωB97M-V_kJ_per_mol": 179.8, "log10_of_the_rate_per_second_with_1_mol_per_L_of_etchant": {"ωB97M-V": -13.7, "PBE0-D3(BJ)": -15.0, "r²SCAN-D4": -13.9, "LC-ωPBE-D3(BJ)": -16.7, "ωB97M-V in C-PCM": -13.4}}], "another_path": {"mechanism": "direct: no adduct of the new group was found to lie on the path", "points": ["the reactants' complex", {"point": "held point 1", "what": "No lower saddle was found for this part, in which Ge8–F11 forms and Ge8–Si10 breaks. In its place this is the structure relaxed with Ge8–Si10 held apart, from which DFT falls to the bonded side when it's let go.", "force_left_on_that_bond_eV_per_ang": 0.11, "free_energy_at_25_C_kJ_per_mol": {"ωB97M-V": 163.9, "PBE0-D3(BJ)": 173.8, "r²SCAN-D4": 170.1, "LC-ωPBE-D3(BJ)": 190.5, "ωB97M-V in C-PCM": 166.3}, "energy_without_thermal_terms_by_ωB97M-V_kJ_per_mol": 106.7, "centre": "Ge8", "centre's_charge": 0.54, "centre's_neighbours": [{"atoms": "Ge8–Si10", "group": "SiH₂(Si), which leaves", "length_ang": 4.306, "bond_order": 0, "charge": -0.34}, {"atoms": "Ge8–Si7", "group": "SiH₂(Si)", "length_ang": 2.399, "bond_order": 0.97, "charge": 0.25, "angle_from_the_leaving_atom": 70}, {"atoms": "Ge8–Si9", "group": "SiH₂(Si)", "length_ang": 2.4, "bond_order": 0.97, "charge": 0.26, "angle_from_the_leaving_atom": 69}, {"atoms": "Ge8–F11", "group": "F", "length_ang": 1.841, "bond_order": 0.56, "charge": -0.62, "hydrogen_bonds_accepted": 0, "angle_from_the_leaving_atom": 155}, {"atoms": "Ge8–H26", "group": "H", "length_ang": 1.546, "bond_order": 0.94, "charge": -0.07, "angle_from_the_leaving_atom": 104}]}, {"point": "intermediate 2", "what": "an intermediate with the bond broken and a new group on the centre", "molecules": "GeSi₉H₁₆F⁻ + 3 H₂O", "free_energy_at_25_C_kJ_per_mol": {"ωB97M-V": 152.5, "PBE0-D3(BJ)": 159.2, "r²SCAN-D4": 156.4, "LC-ωPBE-D3(BJ)": 179.3, "ωB97M-V in C-PCM": 151.8}, "energy_without_thermal_terms_by_ωB97M-V_kJ_per_mol": 92.0, "centre": "Ge8", "centre's_charge": 0.48, "centre's_neighbours": [{"atoms": "Ge8–Si10", "group": "SiH₂(Si), which leaves", "length_ang": 3.558, "bond_order": 0.07, "charge": -0.25}, {"atoms": "Ge8–Si7", "group": "SiH₂(Si)", "length_ang": 2.4, "bond_order": 0.96, "charge": 0.28, "angle_from_the_leaving_atom": 88}, {"atoms": "Ge8–Si9", "group": "SiH₂(Si)", "length_ang": 2.402, "bond_order": 0.96, "charge": 0.26, "angle_from_the_leaving_atom": 84}, {"atoms": "Ge8–F11", "group": "F", "length_ang": 1.892, "bond_order": 0.48, "charge": -0.62, "hydrogen_bonds_accepted": 1, "angle_from_the_leaving_atom": 166}, {"atoms": "Ge8–H26", "group": "H", "length_ang": 1.54, "bond_order": 0.94, "charge": -0.07, "angle_from_the_leaving_atom": 70}]}, {"point": "held point 2", "what": "No lower saddle was found for this part, in which Ge8–O13 goes from 2.57 to 2.53 Å. In its place this is the structure relaxed with Ge8–Si10 held apart, from which DFT falls to this part's other end when it's let go. But that descent doesn't close the held bond, and stops with those atoms still 4.58 Å apart.", "force_left_on_that_bond_eV_per_ang": 0.05, "free_energy_at_25_C_kJ_per_mol": {"ωB97M-V": 162.7, "PBE0-D3(BJ)": 174.6, "r²SCAN-D4": 167.3, "LC-ωPBE-D3(BJ)": 191.4, "ωB97M-V in C-PCM": 157.1}, "energy_without_thermal_terms_by_ωB97M-V_kJ_per_mol": 99.5, "centre": "Ge8", "centre's_charge": 0.54, "centre's_neighbours": [{"atoms": "Ge8–Si10", "group": "SiH₂(Si), which leaves", "length_ang": 4.708, "bond_order": 0, "charge": -0.32}, {"atoms": "Ge8–Si7", "group": "SiH₂(Si)", "length_ang": 2.396, "bond_order": 0.97, "charge": 0.26, "angle_from_the_leaving_atom": 67}, {"atoms": "Ge8–Si9", "group": "SiH₂(Si)", "length_ang": 2.396, "bond_order": 0.97, "charge": 0.26, "angle_from_the_leaving_atom": 69}, {"atoms": "Ge8–F11", "group": "F", "length_ang": 1.879, "bond_order": 0.49, "charge": -0.65, "hydrogen_bonds_accepted": 0, "angle_from_the_leaving_atom": 143}, {"atoms": "Ge8–H26", "group": "H", "length_ang": 1.54, "bond_order": 0.94, "charge": -0.07, "angle_from_the_leaving_atom": 120}]}, "intermediate 1", "saddle 2", "the products' complex"], "barrier_at_25_C_kJ_per_mol": {"ωB97M-V": 169.2, "PBE0-D3(BJ)": 177.6, "r²SCAN-D4": 170.1, "LC-ωPBE-D3(BJ)": 191.4, "ωB97M-V in C-PCM": 166.8}}, "net_reaction": {"about": "That bond's reaction with the neutral reagent, between separate molecules in the continuum with no explicit water, each at 1 mol/L but for water, which is pure. Against eight measured equilibria, ωB97M-V's net reactions are 28 kJ/mol (109%) too favourable for the four in which HF replaces a borate's OH, and 6 (47%) off on average for the rest. Against the NBS tables (Wagman et al., J. Phys. Chem. Ref. Data 11, Suppl. 2, 1982), ωB97M-V in SMD hydrates a lone HF 14 kJ/mol (43%) too weakly, and a water 4 kJ/mol (16%) too strongly, which by itself makes the side with HF too high.", "smiles": "F + [SiH2]1[SiH]2[SiH2][SiH]3[SiH2][SiH]1[SiH2][GeH]([SiH2]2)[SiH2]3 >> [F][GeH]1[SiH2][SiH]2[SiH2][SiH]([SiH3])[SiH2][SiH]([SiH2]2)[SiH2]1", "free_energy_at_25_C_kJ_per_mol": {"ωB97M-V": 8.1, "PBE0-D3(BJ)": 24.4, "r²SCAN-D4": 9.6, "LC-ωPBE-D3(BJ)": 21.3, "ωB97M-V in C-PCM": 12.0}, "energy_without_thermal_terms_by_ωB97M-V_kJ_per_mol": -16.0}, "other_saddles_or_held_points": {"about": "These are the structures' own B3LYP-D4 energies, with no thermal terms, above the reactants' complex. None is on the paths above.", "list": [{"between": ["the products' complex", "intermediate 2"], "is_a_saddle": true, "energy_kJ_per_mol": 182.5, "changing_bonds_ang": ["Si–H 1.77", "O–H 1.35"]}]}, "starts_in_the_search": 9592, "series": ["MH–M′ in a ten-atom cage, as on a (111) face, in which what changes is the elements", "GeH–Si at a corner of a ten-atom cage cut from silicon and capped with H, as on a (111) face, with Si elsewhere with each etchant"], "structures_ang": {"the separate cluster": ["Si -2.567 -0.672 -0.520", "Si -1.834 0.407 1.433", "Si -0.253 -0.946 2.520", "Si 1.576 -1.367 1.109", "Si 0.819 -2.434 -0.840", "Si -0.755 -1.093 -1.952", "Si 0.247 0.939 -2.561", "Ge 1.016 2.061 -0.590", "Si -0.846 2.457 0.862", "Si 2.602 0.664 0.536", "H -3.572 0.178 -1.217", "H -3.229 -1.958 -0.161", "H -2.997 0.637 2.340", "H -0.886 -2.236 2.913", "H 0.215 -0.272 3.763", "H 2.552 -2.250 1.812", "H 0.198 -3.741 -0.484", "H 1.972 -2.709 -1.743", "H -1.241 -1.806 -3.170", "H -0.735 1.797 -3.280", "H 1.393 0.687 -3.479", "H 1.679 3.405 -0.975", "H -0.386 3.161 2.092", "H -1.841 3.330 0.180", "H 3.097 1.349 1.763", "H 3.772 0.412 -0.350"], "the reactants' complex": ["Si 1.322 -2.288 -2.772", "Si 2.059 -0.276 -1.815", "Si 0.703 1.496 -2.545", "Si -1.546 1.092 -2.005", "Si -2.241 -0.936 -2.958", "Si -0.909 -2.702 -2.173", "Si -1.084 -2.838 0.162", "Ge -0.356 -0.781 1.155", "Si 1.925 -0.418 0.523", "Si -1.755 0.980 0.329", "F 0.717 2.381 3.460", "O -1.674 1.607 4.106", "O 1.335 3.706 1.326", "O 1.924 0.244 4.302", "H 2.188 -3.409 -2.310", "H 1.433 -2.212 -4.256", "H 3.471 -0.019 -2.226", "H 1.147 2.757 -1.885", "H 0.848 1.675 -4.016", "H -2.389 2.204 -2.535", "H -3.669 -1.187 -2.614", "H -2.140 -0.856 -4.443", "H -1.362 -3.982 -2.794", "H -2.497 -3.112 0.547", "H -0.250 -3.964 0.666", "H -0.481 -0.898 2.693", "H 2.758 -1.551 1.014", "H 2.449 0.835 1.125", "H -3.170 0.700 0.702", "H -1.371 2.285 0.924", "H -0.761 1.911 3.840", "H -1.708 0.680 3.828", "H 1.085 3.162 2.127", "H 1.166 3.131 0.567", "H 1.363 -0.483 3.992", "H 1.471 1.066 3.961"], "saddle 1": ["Si 1.547 -2.462 0.031", "Si 0.075 -1.712 -1.638", "Si 1.290 -0.308 -3.074", "Si 2.121 1.561 -1.926", "Si 3.577 0.724 -0.292", "Si 2.430 -0.645 1.228", "Si 0.740 0.501 2.399", "Ge -1.417 -0.144 1.574", "Si -1.796 -0.590 -0.751", "Si 0.382 2.778 -0.886", "F -1.374 -1.912 2.174", "O -4.639 1.609 0.560", "O -2.077 -4.197 0.815", "O -2.274 2.946 1.080", "H 2.683 -3.152 -0.647", "H 0.904 -3.456 0.933", "H -0.432 -2.898 -2.391", "H 0.386 0.115 -4.185", "H 2.372 -1.127 -3.699", "H 3.003 2.267 -2.918", "H 4.210 1.840 0.473", "H 4.696 -0.088 -0.858", "H 3.382 -1.173 2.252", "H 0.751 0.032 3.816", "H 0.921 1.973 2.408", "H -2.624 0.364 2.389", "H -2.979 -1.496 -0.794", "H -2.130 0.638 -1.508", "H 1.261 3.961 -0.486", "H -0.172 3.384 -2.174", "H -4.583 0.756 1.016", "H -3.779 2.045 0.762", "H -1.803 -3.389 1.296", "H -1.245 -4.575 0.491", "H -1.449 2.785 0.539", "H -1.958 3.046 1.991"], "intermediate 1": ["Si 1.311 -1.904 0.632", "Si 0.184 -1.787 -1.422", "Si 1.572 -0.627 -2.919", "Si 2.053 1.560 -2.216", "Si 3.066 1.361 -0.108", "Si 1.716 0.252 1.461", "Si -0.253 1.463 1.890", "Ge -2.127 0.475 0.779", "Si -1.924 -0.757 -1.262", "Si 0.119 2.921 -2.140", "F -1.893 -1.199 1.833", "O -0.703 -1.645 4.227", "O -2.210 -3.809 1.193", "O -2.504 2.445 -0.299", "H 2.642 -2.524 0.362", "H 0.617 -2.779 1.613", "H -0.032 -3.176 -1.929", "H 0.903 -0.610 -4.255", "H 2.816 -1.439 -3.084", "H 3.171 1.998 -3.122", "H 3.398 2.711 0.440", "H 4.357 0.613 -0.183", "H 2.462 0.138 2.751", "H -0.551 1.404 3.350", "H -0.099 2.892 1.517", "H -3.534 0.713 1.353", "H -2.983 -1.805 -1.235", "H -2.184 0.116 -2.436", "H 0.862 4.241 -1.969", "H -0.085 2.997 -3.648", "H -1.134 -1.460 3.363", "H -0.663 -0.783 4.666", "H -2.089 -2.859 1.414", "H -1.310 -4.167 1.181", "H -3.272 2.405 -0.892", "H -1.700 2.623 -0.908"], "saddle 2": ["Si -2.089 -1.335 1.599", "Si 0.135 -1.588 2.299", "Si 1.165 -3.168 0.903", "Si 1.134 -2.549 -1.360", "Si -1.116 -2.231 -1.948", "Si -2.169 -0.601 -0.627", "Si -1.121 1.473 -0.984", "Ge 0.337 2.048 0.818", "Si 1.317 0.443 2.291", "Si 2.492 -0.662 -1.790", "F -1.275 2.056 2.041", "O -3.881 2.283 1.655", "O 1.597 3.931 -2.528", "O 2.020 2.109 -0.508", "H -2.727 -2.684 1.642", "H -2.867 -0.459 2.515", "H 0.141 -2.120 3.695", "H 0.462 -4.471 1.096", "H 2.570 -3.368 1.366", "H 1.571 -3.772 -2.111", "H -1.224 -1.827 -3.381", "H -1.871 -3.511 -1.806", "H -3.597 -0.488 -1.048", "H -0.395 1.445 -2.282", "H -2.158 2.538 -1.077", "H 0.583 3.540 1.111", "H 1.279 1.020 3.665", "H 2.746 0.200 1.949", "H 2.457 -0.641 -3.304", "H 3.860 -1.261 -1.537", "H -2.907 2.180 1.793", "H -4.242 1.400 1.818", "H 1.757 3.273 -1.808", "H 0.965 3.493 -3.117", "H 2.845 2.322 -0.040", "H 2.208 0.982 -1.000"], "the products' complex": ["Si -2.721 0.219 -0.966", "Si -2.131 0.132 1.300", "Si -1.841 -2.138 1.831", "Si -0.292 -3.226 0.440", "Si -0.721 -2.817 -1.833", "Si -0.941 -0.525 -2.295", "Si 1.108 0.574 -1.954", "Ge 1.165 1.936 0.009", "Si -0.264 1.445 1.858", "Si 1.869 -2.537 1.018", "F -0.825 2.612 -0.813", "O -1.383 3.252 -3.245", "O 3.303 2.884 3.027", "O 2.927 1.547 0.718", "H -3.299 1.518 -1.385", "H -3.806 -0.797 -1.144", "H -3.289 0.600 2.121", "H -1.409 -2.295 3.249", "H -3.158 -2.824 1.693", "H -0.371 -4.697 0.687", "H 0.375 -3.420 -2.643", "H -1.984 -3.518 -2.202", "H -1.314 -0.406 -3.737", "H 1.364 1.449 -3.135", "H 2.206 -0.436 -1.927", "H 1.518 3.421 -0.199", "H 0.492 0.787 2.964", "H -0.771 2.738 2.402", "H 1.939 -1.055 1.008", "H 2.218 -3.003 2.387", "H -1.151 3.000 -2.304", "H -0.556 3.152 -3.737", "H 2.662 2.513 3.650", "H 3.162 2.370 2.185", "H 3.030 0.602 0.904", "H 2.888 -3.056 0.068"], "held point 1": ["Si -3.271 -0.161 1.000", "Si -2.700 -1.505 -0.839", "Si -2.672 -0.184 -2.777", "Si -1.090 1.540 -2.631", "Si -1.765 2.852 -0.808", "Si -1.765 1.630 1.194", "Si 0.386 0.848 1.743", "Ge 0.553 -1.512 1.343", "Si -0.634 -2.564 -0.457", "Si 1.091 0.677 -2.326", "F -0.415 -2.140 2.778", "O 3.540 -0.713 3.834", "O 4.296 0.514 1.474", "O 3.477 -0.988 -0.671", "H -4.640 0.390 0.782", "H -3.308 -0.964 2.254", "H -3.725 -2.583 -0.976", "H -4.061 0.327 -2.983", "H -2.377 -1.080 -3.936", "H -1.355 2.401 -3.835", "H -3.139 3.412 -0.986", "H -0.854 4.022 -0.629", "H -2.214 2.506 2.318", "H 0.598 1.006 3.211", "H 1.458 1.596 1.043", "H 1.943 -2.128 1.624", "H -0.890 -3.955 0.019", "H 0.209 -2.649 -1.675", "H 1.228 0.149 -3.752", "H 1.803 2.009 -2.555", "H 2.847 -1.344 3.588", "H 3.785 -0.280 2.981", "H 3.821 1.355 1.393", "H 3.984 -0.024 0.704", "H 2.647 -0.579 -1.042", "H 3.209 -1.881 -0.401"], "intermediate 2": ["Si 1.441 -3.120 0.778", "Si 0.232 -2.425 -1.108", "Si 1.670 -1.334 -2.611", "Si 2.645 0.562 -1.634", "Si 3.897 -0.208 0.192", "Si 2.521 -1.286 1.764", "Si 0.909 0.122 2.729", "Ge -1.076 0.370 1.404", "Si -1.584 -1.100 -0.427", "Si 0.911 2.055 -1.019", "F -2.421 -0.167 2.621", "O -2.193 2.575 -2.307", "O -4.752 0.545 1.216", "O -3.918 2.845 -0.159", "H 2.456 -4.131 0.368", "H 0.532 -3.772 1.764", "H -0.350 -3.631 -1.772", "H 0.875 -0.958 -3.818", "H 2.676 -2.340 -3.061", "H 3.616 1.101 -2.640", "H 4.562 0.937 0.882", "H 4.985 -1.173 -0.161", "H 3.369 -1.788 2.889", "H 0.497 -0.445 4.045", "H 1.458 1.482 2.977", "H -1.549 1.826 1.238", "H -2.681 -1.996 0.033", "H -2.105 -0.291 -1.560", "H 0.423 0.992 -0.009", "H 1.707 2.840 0.017", "H -1.248 2.508 -2.008", "H -2.371 1.709 -2.710", "H -4.003 0.271 1.779", "H -4.418 1.328 0.722", "H -3.281 2.730 -0.907", "H -3.430 3.367 0.495"], "held point 2": ["Si 3.110 -1.362 0.973", "Si 2.571 0.791 1.735", "Si 0.903 0.594 3.377", "Si -1.059 -0.455 2.625", "Si -0.408 -2.536 1.753", "Si 1.206 -2.382 0.056", "Si 0.378 -1.223 -1.817", "Ge 1.412 0.931 -1.993", "Si 1.936 2.208 -0.034", "Si -2.195 0.874 1.033", "F 3.155 0.278 -2.254", "O -2.646 0.733 -3.681", "O -0.968 1.879 -1.842", "O -4.199 -0.608 -1.772", "H 4.249 -1.343 0.016", "H 3.537 -2.171 2.152", "H 3.788 1.390 2.365", "H 0.599 1.966 3.885", "H 1.519 -0.146 4.520", "H -1.790 -0.807 3.891", "H -1.593 -3.261 1.204", "H 0.164 -3.414 2.818", "H 1.572 -3.760 -0.391", "H -1.101 -1.132 -1.774", "H 0.757 -1.968 -3.052", "H 1.274 1.689 -3.326", "H 0.820 3.106 0.359", "H 3.102 3.063 -0.398", "H -2.788 1.861 2.031", "H -3.421 -0.037 0.929", "H -2.009 1.173 -3.067", "H -2.113 0.091 -4.174", "H -0.957 2.850 -1.835", "H -1.341 1.612 -0.939", "H -3.650 -0.152 -2.451", "H -3.813 -0.334 -0.922"]}, "run_times": ["search by a learned potential (OrbMol-v2) plus a model of solvation (36 atoms): 984 s on 32 vCPUs (AMD EPYC).", "convergence of saddles, with the descents to their ends, by B3LYP-D4 in C-PCM water, in PySCF, 6 runs (36 atoms): 1,339 to 4,638 s each on 16 vCPUs (AMD EPYC).", "relaxation of the lowest candidates by B3LYP-D4 in C-PCM water, in PySCF, 6 runs (26 to 36 atoms): 82 to 1,494 s each on 16 vCPUs (AMD EPYC, Intel Xeon).", "vibrations by B3LYP-D4 in C-PCM water, in PySCF, 18 runs (26 to 36 atoms): 870 to 2,269 s each on 32 vCPUs (AMD EPYC, Intel Xeon).", "def2-TZVPD single points in PySCF, in four functionals in SMD water, and in ωB97M-V also in C-PCM and a vacuum, 11 runs (26 to 36 atoms): 538 to 2,288 s each on 8 vCPUs (AMD EPYC).", "search by a learned potential (OrbMol-v2) plus a model of solvation, 3 runs (10 to 28 atoms): 35 to 317 s each on 16 vCPUs (AMD EPYC, Intel Xeon).", "relaxation of the lowest candidates by B3LYP-D4 in C-PCM water, in PySCF, 2 runs (2 to 10 atoms): 12 to 149 s each on 4 vCPUs (AMD EPYC, Intel Xeon).", "vibrations by B3LYP-D4 in C-PCM water, in PySCF, 2 runs (2 to 10 atoms): 7 to 75 s each on 4 vCPUs (AMD EPYC, Intel Xeon).", "search by a learned potential (OrbMol-v2) plus a model of solvation (2 atoms): 11 s on 4 vCPUs (AMD EPYC).", "def2-TZVPD single points in PySCF, in four functionals in SMD water, and in ωB97M-V also in C-PCM and a vacuum, 2 runs (2 to 10 atoms): 11 to 136 s each on 4 vCPUs (AMD EPYC, Intel Xeon)."]}